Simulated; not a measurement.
{"reaction": "[Ce(HO₂)(H₂O)₇]³⁺ + HO₂⁻ ⇌ [Ce(HO₂)₂(H₂O)₅]²⁺ + 2 H₂O", "what": "Binding of HO₂⁻, to give Ce(IV) with 2 × peroxide, at a net charge of +2", "ligand": {"name": "peroxide", "as_a_neutral_molecule": "H₂O₂", "SMILES_without_its_movable_protons,_and_with_its_donors_numbered": "[O-:1][O-:2]"}, "about": "An equilibrium in water at 25 °C and infinite dilution, of the sort that decides what wet etches, cleans and polishes dissolve and keep in solution. A complex here has one central atom, and is given in its lowest form found, with whatever number of bound waters that has. Ions and ligands are crossed to fill series, so many of these species would really precipitate, polymerise or react further, or form too slowly to be seen, and none of that is considered.", "series": ["Binding of HO₂⁻, to give M(IV) with 2 × peroxide, at a net charge of +2", "Binding of L, with a charge of −1, to give Ce(IV) with 2 × L, at a net charge of +2", "Binding of HO₂⁻, to give Ce(IV) with n × peroxide, at a net charge of +4 − n"], "method": {"solvent": "There are two models of the water, both inside a continuum. The fuller one gives each solute 12 explicit outer waters, beyond any that are bound to its centre. The other has no outer waters. The continuum has no hydrogen bonds, and hydrates small or highly charged ions too weakly, so without outer waters a reaction that neutralises charge is often too favourable by many powers of ten.", "structures": "The learned potential OrbMol-v2, with a cheap continuum and corrections from DFT, searched the number of bound waters, the donors, the protons' places, the shape and the conformation. The lowest forms were then relaxed in B3LYP-D4 by PySCF, in C-PCM water with SMD's radii, with def2-SVP on H to F, def2-TZVP on heavier atoms (less the main groups' f functions), and diffuse functions on N, chalcogens and halogens. They were ranked by their free energy in ωB97M-V, the main method, less 8 kJ/mol for each bound water, which is our estimate of its gain from outer waters. The lowest was given outer waters, as were any close second and any likely form with one or two more bound waters, which may last only among outer ones. The lowest of those was then taken, by that method and the potential's vibrations, or by DFT's own where those were in doubt. It's used in every method. The model with no outer waters uses the form from which that cluster was begun, which needn't be its own lowest. Except under its clusters, a species is described below as it is with no outer waters.", "outer_waters": "The learned potential searched about 250 arrangements of the outer waters on that form, and B3LYP-D4 relaxed the whole of the likeliest cluster in which the solute keeps its protons and ligands. Its vibrations are from one-sided differences of DFT's forces, less the potential's estimate of their anharmonic error. A solute X has the chemical potential of X(H₂O)₁₂, less that of (H₂O)₁₂ at a twelfth of the liquid's concentration. One minimum so stands for the liquid's many arrangements. Bound waters may come off as it relaxes, which leaves more than 12 outer ones, and those further ones are subtracted at water's own chemical potential. The solute's conformation isn't searched again among the waters, so it may keep an inner hydrogen bond that they would really open. A free ligand, or an ion with only water's ligands, usually has the mean of two or three independent searches. Any CCSD(T) value with outer waters is ωB97M-V's, plus what CCSD(T) changes in the reaction without them, in which each proton is for this counted as H₃O⁺ less H₂O. There is none if a species has another form among the waters.", "free_energies": "All methods share the terms for nuclear motion: a rigid rotor with B3LYP-D4's unscaled harmonic vibrations, from differences of its forces, with Grimme's free-rotor entropy for modes under about 100 cm⁻¹. Small imaginary wavenumbers, which waters' nearly free turns often give, count as real. The terms include the spin's multiplicity and the symmetry number, which for a complex and its clusters is that of its donors on the nearest ideal polyhedron, halved if it's chiral and its ligand isn't. A linear complex has the whole molecule's, if that is larger. Other forms, conformers and orbital degeneracy aren't counted. Solutes are at 1 mol/L, and water is the pure liquid.", "stand_ins": "So it searched again, with a closed-shell element standing in for the centre, for the forms and outer waters of [Ce(HO₂)(H₂O)₇]³⁺, and for the forms and outer waters of [Ce(HO₂)₂(H₂O)₅]²⁺. DFT relaxed both results with the real element, and the second was taken if it was clearly lower or a new form.", "energies": "Final energies are single points by PySCF, in the def2-TZVPD basis with density fitting, in SMD's continuum of water at 25 °C, with SMD18's radii for Br and I and at least 2 Å for each metal. Elements past Kr have def2's scalar-relativistic core potentials, and there is no other relativity, no spin–orbit coupling and no counterpoise correction. The second continuum is C-PCM, with 1.2 times the van der Waals radii (1.32 Å for H, and at least 2.4 Å for metals) and no surface tensions. The values in a vacuum are on the same structures. There most ions with two or more negative charges don't bind their last electrons, which only the basis holds in. Ce has def2-TZVP, with no diffuse functions.", "water": "With outer waters, a water molecule's chemical potential is the step from (H₂O)₁₂ to (H₂O)₁₃, by the means of about 16 searches of each. Without them, it's that of one molecule in the continuum, at 55.34 mol/L.", "properties": "Charges, spins and Wiberg's bond orders are of ωB97M-V's orbitals in SMD, in intrinsic atomic orbitals that are built on the free atoms' Hartree–Fock orbitals. The frontier levels are that calculation's too, where the lowest empty one is often a diffuse state, and the dipole is about the centre of mass.", "tests": "Of 464 species that were searched again with twice the starts, 13 came out over 14 kJ/mol lower with outer waters, which is 2.5 powers of ten in a constant, and 13 as much higher. The largest fall was 25 kJ/mol. Of 925 searches of outer waters on ions that had several, 1 ended over 25 kJ/mol above their middle one, or the lower of two. Such a stray is left out, but wouldn't be noticed in a complex with a ligand, which nearly always has only one. In 189 reactions with no outer waters, ωB97M-V/def2-QZVPPD was 2.9 kJ/mol from the main method on average (4.2% of their free energies' mean size). In 189 reactions with no outer waters, ωB97M-V by Psi4 was 0.9 kJ/mol from the main method on average (1.3% of their free energies' mean size).", "runs": "The runs below include those on rival forms, whose warnings needn't apply to the forms that are used."}, "results": [{"model": "with 12 outer waters", "equation": "[Ce(HO₂)(H₂O)₇]³⁺ + HO₂⁻ ⇌ [Ce(HO₂)₂(H₂O)₅]²⁺ + 2 H₂O", "known_error": "Against 553 binding constants that were measured, or follow from measured constants, ωB97M-V's values with 12 outer waters were 2.5 powers of ten off on average (50% of their mean size), with a mean error of +1.8. The other methods' average misses were: PBE0-D3(BJ) 3.3, r²SCAN-D4 2.9, CCSD(T) 2.5 (on 131). Between like-charged cases that differ only in the ion or the ligand, the 2741 changes were off by 67% of their measured mean size, and 92% of the 1754 of a power of ten or more had the right sign. Within one oxidation state, the 2708 changes were off by 67% of their measured mean size, and 92% of the 1736 of a power of ten or more had the right sign. The check of ωB97M-V, whose marks were 2 powers of ten, 50% and 85%, was missed. For the 172 with a ligand that we class, like this one, as binding by two donors, the mean error was +2.3, with a standard deviation of 1.8. For the 51 with this case's charges, the mean error was +0.3, with a standard deviation of 2.1. Too few have this ion or this ligand to give an error for those.", "scatter": "Independent searches of one solute's outer waters scatter by about 6 kJ/mol, which here is a standard deviation of about 1.5 in the value.", "log₁₀ K of binding": {"ωB97M-V": 11.0, "PBE0-D3(BJ)": 13.6, "r²SCAN-D4": 12.0}, "agreement": "The 3 methods agree in sign, and span 2.6, or 24% of ωB97M-V's value. They share the structures and the model of the water, whose errors aren't in that spread."}, {"model": "with no outer waters", "equation": "[Ce(HO₂)(H₂O)₇]³⁺ + HO₂⁻ ⇌ [Ce(HO₂)₂(H₂O)₅]²⁺ + 2 H₂O", "known_error": "Against 553 binding constants that were measured, or follow from measured constants, ωB97M-V's values with no outer waters were 9.3 powers of ten off on average (185% of their mean size), with a mean error of +9.3. The other methods' average misses were: PBE0-D3(BJ) 10.0, r²SCAN-D4 10.1, LC-ωPBE-D3(BJ) 10.4, CCSD(T) 9.1 (on 188). Between like-charged cases that differ only in the ion or the ligand, the 2741 changes were off by 121% of their measured mean size, and 93% of the 1754 of a power of ten or more had the right sign. Within one oxidation state, the 2708 changes were off by 120% of their measured mean size, and 93% of the 1736 of a power of ten or more had the right sign. The check of ωB97M-V, whose marks were 2 powers of ten, 50% and 85%, was missed. For the 172 with a ligand that we class, like this one, as binding by two donors, the mean error was +9.8, with a standard deviation of 4.6. For the 51 with this case's charges, the mean error was +10.5, with a standard deviation of 5.4. Too few have this ion or this ligand to give an error for those.", "log₁₀ K of binding": {"ωB97M-V": 21.5, "PBE0-D3(BJ)": 23.1, "r²SCAN-D4": 23.9, "LC-ωPBE-D3(BJ)": 22.8}, "agreement": "The 4 methods agree in sign, and span 2.4, or 11% of ωB97M-V's value. They share the structures and the model of the water, whose errors aren't in that spread.", "in_another_continuum": {"ωB97M-V in C-PCM": 31.2}}], "free_energy's_parts_kJ_per_mol": {"ωB97M-V energy in a vacuum": -1321.3, "ωB97M-V SMD solvation": 1202.9, "B3LYP-D4 nuclear motion, with spin and symmetry": -4.5, "total with no outer waters": -122.9, "ωB97M-V change to the model with outer waters": 60.3, "total with 12 outer waters": -62.6}, "species": [{"species": "[Ce(HO₂)(H₂O)₇]³⁺", "spin": "singlet", "coordination_number": 9, "shape": "distorted capped square antiprismatic", "bonds_to_the_centre": [{"donor": "O of HO₂", "B3LYP-D4_lengths_Å": [2.157], "ωB97M-V_bond_orders": [1.06]}, {"donor": "OH of HO₂", "B3LYP-D4_lengths_Å": [2.484], "ωB97M-V_bond_orders": [0.38]}, {"donor": "H₂O", "B3LYP-D4_lengths_Å": [2.459, 2.469, 2.474, 2.476, 2.501, 2.507, 2.529], "ωB97M-V_bond_orders": [0.41, 0.41, 0.41, 0.41, 0.38, 0.38, 0.36]}], "ωB97M-V_charges_e": {"Ce": 1.49, "HO₂": -0.11, "H₂O, on average": 0.23}, "the_ligands'_movable_protons_are_on": {"O, bound to the centre": 1}, "most_positive_proton": {"on": "O", "ωB97M-V_charge_e": 0.442, "B3LYP-D4_bond_length_Å": 0.972}, "ωB97M-V_levels_eV": {"highest filled": -11.145, "lowest empty": -2.477}, "ωB97M-V_dipole_D": 14.76, "ωB97M-V_SMD_solvation_energy_kJ_per_mol": -1916.8, "B3LYP-D4_zero_point_energy_kJ_per_mol": 484.7, "symmetry_number": 1, "searched": {"relaxations by the learned potential": 528, "constitutions ranked by DFT": 72, "forms that DFT began to relax": 15}, "other_forms": [{"form": "[Ce(HO₂)(H₂O)₈]³⁺", "spin": "singlet", "shape": "bicapped square antiprismatic", "donors": {"O of HO₂": 1, "OH of HO₂": 1, "H₂O": 8}, "the_ligands'_movable_protons_are_on": {"O, bound to the centre": 1}, "free_energy_above_it_with_no_outer_waters_kJ_per_mol": {"ωB97M-V": 18.4, "PBE0-D3(BJ)": 23.9, "r²SCAN-D4": 13.9, "LC-ωPBE-D3(BJ)": 25.6}}, {"form": "[Ce(HO₂)(H₂O)₆]³⁺", "spin": "singlet", "shape": "square antiprismatic", "donors": {"OH of HO₂": 1, "O of HO₂": 1, "H₂O": 6}, "the_ligands'_movable_protons_are_on": {"O, bound to the centre": 1}, "free_energy_above_it_with_no_outer_waters_kJ_per_mol": {"ωB97M-V": 8.5, "PBE0-D3(BJ)": 3.1, "r²SCAN-D4": 11.1, "LC-ωPBE-D3(BJ)": 0.9}}], "forms_compared_with_outer_waters": {"about": "Each is from its own search, and as DFT left it. Their free energies are by ωB97M-V and the learned potential's vibrations, and are unsure by about 10 kJ/mol. ", "forms": [{"form": "[Ce(HO₂)(H₂O)₇]³⁺", "spin": "singlet", "shape": "tricapped trigonal prismatic", "donors": {"O of HO₂": 1, "OH of HO₂": 1, "H₂O": 7}, "the_ligands'_movable_protons_are_on": {"O, bound to the centre": 1}, "free_energy_kJ_per_mol": 0}, {"form": "[Ce(HO₂)(H₂O)₈]³⁺", "spin": "singlet", "shape": "bicapped square antiprismatic", "donors": {"O of HO₂": 1, "OH of HO₂": 1, "H₂O": 8}, "the_ligands'_movable_protons_are_on": {"O, bound to the centre": 1}, "free_energy_kJ_per_mol": 13}]}, "its_clusters_with_outer_waters": [{"hydrogen_bonds_given_to_the_outer_waters": 13, "hydrogen_bonds_taken_from_them": 1, "ωB97M-V_charge_on_them_e": 0.88, "B3LYP-D4_bonds_to_the_centre_Å": {"O of HO₂": [2.181], "OH of HO₂": [2.508], "H₂O": [2.44, 2.441, 2.465, 2.469, 2.486, 2.498, 2.539]}, "ωB97M-V_chemical_potential_less_that_with_no_outer_waters_kJ_per_mol": -40.9}]}, {"species": "HO₂⁻", "spin": "singlet", "the_ligands'_movable_protons_are_on": {"O": 1}, "most_positive_proton": {"on": "O", "ωB97M-V_charge_e": 0.394, "B3LYP-D4_bond_length_Å": 0.971}, "ωB97M-V_most_negative_donor's_charge_e": -0.85, "ωB97M-V_levels_eV": {"highest filled": -8.121, "lowest empty": 1.699}, "ωB97M-V_dipole_D": 3.72, "ωB97M-V_SMD_solvation_energy_kJ_per_mol": -365.7, "B3LYP-D4_zero_point_energy_kJ_per_mol": 34.9, "symmetry_number": 1, "searched": {"relaxations by the learned potential": 88, "constitutions ranked by DFT": 1, "forms that DFT began to relax": 3}, "its_clusters_with_outer_waters": [{"hydrogen_bonds_given_to_the_outer_waters": 1, "hydrogen_bonds_taken_from_them": 5, "ωB97M-V_charge_on_them_e": -0.4, "ωB97M-V_chemical_potential_less_that_with_no_outer_waters_kJ_per_mol": -34.4}, {"hydrogen_bonds_given_to_the_outer_waters": 1, "hydrogen_bonds_taken_from_them": 5, "ωB97M-V_charge_on_them_e": -0.4, "ωB97M-V_chemical_potential_less_that_with_no_outer_waters_kJ_per_mol": -32.3}, {"hydrogen_bonds_given_to_the_outer_waters": 1, "hydrogen_bonds_taken_from_them": 4, "ωB97M-V_charge_on_them_e": -0.36, "ωB97M-V_chemical_potential_less_that_with_no_outer_waters_kJ_per_mol": -36.6}]}, {"species": "[Ce(HO₂)₂(H₂O)₅]²⁺", "spin": "singlet", "coordination_number": 9, "shape": "distorted tricapped trigonal prismatic", "bonds_to_the_centre": [{"donor": "O of HO₂", "B3LYP-D4_lengths_Å": [2.183, 2.189], "ωB97M-V_bond_orders": [0.94, 0.94]}, {"donor": "OH of HO₂", "B3LYP-D4_lengths_Å": [2.477, 2.503], "ωB97M-V_bond_orders": [0.35, 0.35]}, {"donor": "H₂O", "B3LYP-D4_lengths_Å": [2.486, 2.504, 2.523, 2.54, 2.549], "ωB97M-V_bond_orders": [0.38, 0.37, 0.35, 0.34, 0.33]}], "ωB97M-V_charges_e": {"Ce": 1.38, "HO₂, on average": -0.21, "H₂O, on average": 0.21}, "the_ligands'_movable_protons_are_on": {"O, bound to the centre": 2}, "most_positive_proton": {"on": "O", "ωB97M-V_charge_e": 0.439, "B3LYP-D4_bond_length_Å": 0.971}, "ωB97M-V_levels_eV": {"highest filled": -10.658, "lowest empty": -1.607}, "ωB97M-V_dipole_D": 16.43, "ωB97M-V_SMD_solvation_energy_kJ_per_mol": -1018.0, "B3LYP-D4_zero_point_energy_kJ_per_mol": 405.0, "symmetry_number": 0.5, "searched": {"relaxations by the learned potential": 672, "constitutions ranked by DFT": 118, "forms that DFT began to relax": 22}, "other_forms": [{"form": "[Ce(HO₂)₂(H₂O)₆]²⁺", "spin": "singlet", "shape": "bicapped square antiprismatic", "donors": {"OH of HO₂": 2, "O of HO₂": 2, "H₂O": 6}, "the_ligands'_movable_protons_are_on": {"O, bound to the centre": 2}, "free_energy_above_it_with_no_outer_waters_kJ_per_mol": {"ωB97M-V": 1.8, "PBE0-D3(BJ)": 7.7, "r²SCAN-D4": -0.8, "LC-ωPBE-D3(BJ)": 9.9}}, {"form": "[Ce(HO₂)₂(H₂O)₄]²⁺", "spin": "singlet", "shape": "dodecahedral", "donors": {"OH of HO₂": 2, "O of HO₂": 2, "H₂O": 4}, "the_ligands'_movable_protons_are_on": {"O, bound to the centre": 2}, "free_energy_above_it_with_no_outer_waters_kJ_per_mol": {"ωB97M-V": 1.8, "PBE0-D3(BJ)": -4.1, "r²SCAN-D4": 4.3, "LC-ωPBE-D3(BJ)": -5.8}}], "B3LYP-D4_harmonic_wavenumbers_cm⁻¹": "54 61 78 81 93 103 106 112 123 125 130 136 150 162 169 182 190 216 225 234 238 248 258 264 275 298 308 323 326 409 429 447 454 467 473 477 550 606 610 917 937 1317 1336 1556 1560 1560 1570 1571 3658 3663 3744 3747 3749 3749 3751 3825 3826 3829 3830 3832", "B3LYP-D4_atoms_Å": "Ce 0.000 0.000 0.000; O -1.223 -1.629 0.803; O -2.327 -0.755 0.528; O 1.767 -1.340 1.104; O 1.949 -0.947 -0.266; O -0.378 0.697 2.395; O -0.891 -1.092 -2.069; O 1.543 1.867 0.766; O 1.049 0.959 -2.116; O -1.364 2.018 -0.497; H -2.598 -0.423 1.407; H 2.360 -0.746 1.607; H 0.352 1.190 2.803; H -0.602 -0.013 3.018; H -0.831 -0.626 -2.919; H -1.777 -1.486 -2.037; H 2.352 1.979 0.240; H 1.132 2.746 0.801; H 1.925 1.361 -2.001; H 0.507 1.638 -2.550; H -2.180 2.154 0.012; H -0.913 2.878 -0.520", "forms_compared_with_outer_waters": {"about": "Each is from its own search, and as DFT left it. Their free energies are by ωB97M-V and the learned potential's vibrations, and are unsure by about 10 kJ/mol. ", "forms": [{"form": "[Ce(HO₂)₂(H₂O)₅]²⁺", "spin": "singlet", "shape": "tricapped trigonal prismatic", "donors": {"O of HO₂": 2, "OH of HO₂": 2, "H₂O": 5}, "the_ligands'_movable_protons_are_on": {"O, bound to the centre": 2}, "free_energy_kJ_per_mol": 0}, {"form": "[Ce(HO₂)₂(H₂O)₆]²⁺", "spin": "singlet", "shape": "bicapped square antiprismatic", "donors": {"OH of HO₂": 2, "O of HO₂": 2, "H₂O": 6}, "the_ligands'_movable_protons_are_on": {"O, bound to the centre": 2}, "free_energy_kJ_per_mol": 22}]}, "its_clusters_with_outer_waters": [{"hydrogen_bonds_given_to_the_outer_waters": 11, "hydrogen_bonds_taken_from_them": 3, "ωB97M-V_charge_on_them_e": 0.73, "B3LYP-D4_bonds_to_the_centre_Å": {"O of HO₂": [2.19, 2.2], "OH of HO₂": [2.459, 2.472], "H₂O": [2.486, 2.514, 2.534, 2.541, 2.543]}, "ωB97M-V_chemical_potential_less_that_with_no_outer_waters_kJ_per_mol": -33.0}], "the_first_cluster's_B3LYP-D4_atoms_Å": "Ce 0.000 0.000 0.000; O -1.351 -1.315 1.133; O -2.351 -0.403 0.650; O 1.429 -1.807 0.861; O 1.619 -1.387 -0.502; O -0.069 0.976 2.338; O -1.222 -1.282 -1.784; O 2.027 1.470 0.430; O 0.868 0.623 -2.308; O -1.016 2.220 -0.468; H -2.594 0.142 1.458; H 2.204 -1.364 1.359; H 0.351 1.875 2.401; H -1.001 1.081 2.637; H -0.667 -1.427 -2.564; H -2.046 -0.824 -2.121; H 2.492 1.814 -0.367; H 1.900 2.225 1.057; H 1.668 1.195 -2.300; H 0.178 1.119 -2.801; H -1.831 2.530 0.008; H -0.401 2.994 -0.535; O 1.866 0.166 4.261; H 2.166 1.058 4.539; H 1.088 0.345 3.691; O 1.394 3.204 2.394; H 0.961 4.082 2.261; H 1.868 3.215 3.255; O -2.770 1.200 2.709; H -3.097 1.967 2.176; H -3.416 1.032 3.410; O 3.318 -0.454 2.016; H 3.080 0.320 1.460; H 2.902 -0.250 2.892; O -3.325 0.057 -2.757; H -2.775 0.815 -3.055; H -3.891 0.425 -2.043; O 0.152 5.522 1.662; H -0.800 5.498 1.846; H 0.238 5.235 0.725; O 3.136 2.175 -1.976; H 3.152 3.079 -2.327; H 3.994 1.789 -2.214; O -1.394 1.991 -3.195; H -1.390 2.232 -2.240; H -1.418 2.828 -3.684; O 0.629 4.348 -0.810; H 0.467 4.791 -1.658; H 1.559 4.070 -0.841; O -3.342 2.915 0.726; H -3.991 2.385 0.200; H -3.657 3.831 0.710; O -4.911 1.170 -0.696; H -5.172 0.461 -0.085; H -5.748 1.513 -1.049; O 2.690 2.820 4.817; H 3.648 2.972 4.849; H 2.341 3.243 5.617"}], "run_times": ["a search by a learned potential (OrbMol-v2, with a cheap continuum), with single points by B3LYP-D4 in C-PCM water in PySCF, 4 runs (3 to 31 atoms): 18 to 1,348 s each on 8 vCPUs (AMD EPYC).", "relaxation of the likeliest forms by B3LYP-D4 in C-PCM water, in PySCF, 8 runs (25 to 31 atoms): 444 to 2,270 s each on 16 vCPUs (AMD EPYC).", "a search by a learned potential (OrbMol-v2, with a cheap continuum), with single points and forces by B3LYP-D4 in C-PCM water in PySCF, 4 runs (28 to 31 atoms): 959 to 2,286 s each on 8 vCPUs (AMD EPYC).", "a search by a learned potential (OrbMol-v2, with a cheap continuum and a closed-shell stand-in for the centre), with single points and forces by B3LYP-D4 in C-PCM water in PySCF, 2 runs (28 to 31 atoms): 1,713 to 3,773 s each on 8 vCPUs (AMD EPYC).", "relaxation of the likeliest forms by B3LYP-D4 in C-PCM water, in PySCF, 2 runs (3 atoms): 17 to 31 s each on 4 vCPUs (AMD EPYC).", "vibrations by B3LYP-D4 in C-PCM water, in PySCF, 2 runs (3 atoms): 5 to 7 s each on 4 vCPUs (AMD EPYC).", "def2-TZVPD single points in PySCF, in four functionals in SMD water, and in ωB97M-V also in C-PCM and a vacuum, 7 runs (3 to 25 atoms): 11 to 1,269 s each on 4 vCPUs (AMD EPYC, Intel Xeon).", "def2-TZVPD single points in PySCF, in four functionals in SMD water, and in ωB97M-V also in C-PCM and a vacuum, 6 runs (25 to 31 atoms): 806 to 1,699 s each on 8 vCPUs (AMD EPYC, Intel Xeon).", "vibrations by B3LYP-D4 in C-PCM water, in PySCF, 6 runs (19 to 28 atoms): 785 to 2,035 s each on 16 vCPUs (AMD EPYC, Intel Xeon).", "a search of outer waters by a learned potential (OrbMol-v2, with a cheap continuum), 7 runs (39 to 64 atoms): 526 to 1,848 s each on 32 vCPUs (AMD EPYC, Intel Xeon).", "relaxation with outer waters by B3LYP-D4 in C-PCM water, in PySCF, 8 runs (58 to 64 atoms): 1,067 to 2,703 s each on 32 vCPUs (AMD EPYC, Intel Xeon).", "a search of outer waters by a learned potential (OrbMol-v2, with a cheap continuum), with a closed-shell stand-in for the centre, 4 runs (58 to 64 atoms): 951 to 1,920 s each on 32 vCPUs (AMD EPYC, Intel Xeon).", "def2-TZVPD single points in PySCF, in three functionals in SMD water, 4 runs (58 to 64 atoms): 1,469 to 1,840 s each on 32 vCPUs (AMD EPYC, Intel Xeon).", "vibrations with outer waters by B3LYP-D4 in C-PCM water, in PySCF, 10 runs (39 to 61 atoms): 663 to 5,178 s each on 32 vCPUs (AMD EPYC, Intel Xeon).", "relaxation with outer waters by B3LYP-D4 in C-PCM water, in PySCF, 3 runs (39 atoms): 289 to 474 s each on 16 vCPUs (AMD EPYC, Intel Xeon).", "def2-TZVPD single points in PySCF, in three functionals in SMD water, 3 runs (39 atoms): 1,070 to 1,214 s each on 8 vCPUs (AMD EPYC)."]}